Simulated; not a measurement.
{"formula": "Sc3GaO6", "space_group": "R-3", "property": "thermal expansion", "method": {"name": "the quasi-harmonic approximation to first order (Grüneisen's relation), by finite displacements in r²SCAN", "program": "The DFT code for the forces and stresses, with our own scripts for the phonons and their sums", "known_error": "In our test of r²SCAN on 31 insulators without moments, mostly simple and all bonded in three dimensions, the mean coefficient near 300 K was typically 9% from the measured one, and nine in ten were within 20%, while the seven whose axes were compared, all uniaxial, were typically 1 × 10⁻⁶/K off along an axis and 4 at worst, which a crystal that expands more may exceed."}, "notes": ["The phonons are frozen waves at one special wavevector, in a supercell of 40 atoms, with the crystal pulled and pushed by up to 0.8%.", "The modes and the stiffness are kept as at 0 K, so above 300 K a real crystal's coefficient usually rises further than these do.", "The full quasi-harmonic approximation, which lets the crystal soften as it swells and here, as a simplification, takes each frequency as a straight line in the strain, tends to overshoot in insulators.", "The listed modes are at the volume of 0 K, and their Grüneisen parameters are for pressure from all sides. A single mode's is less sure than a group's, above all at a low frequency.", "Left out are defects, melting and other changes of phase, and any anharmonicity beyond the modes' shift with strain.", "A mean coefficient is over the directions, and at one temperature unless a range is named. The bulk moduli are Reuss's bound. Those at 0 and 300 K are the static lattice's at those temperatures' volumes, so they have only the softening that comes from swelling. The modes are grouped by frequency, and their Grüneisen parameters are weighted by heat capacity. Those, the thermal pressures and any compliances are at the volume of 0 K with zero-point motion, and the mean coefficient is the thermal pressure over three times the modulus there.", "Wavevectors q are in the reciprocal axes of the conventional cell.", "The remaining notes are on the crystal's structure and ground state.", "The gap in r²SCAN is typically 20 to 30% too narrow, by our tests."], "caution": "The crystal's structure or ground state is in some doubt; see the notes after the results.", "values": {"mean_linear_expansion_at_300_K_1e-6_per_K": 6.8, "expansion_by_axis_at_300_K_1e-6_per_K": {"a": 7.3, "b": 7.3, "c": 5.7}, "thermal_pressure_by_axis_at_300_K_MPa_per_K": {"a": 3.9, "b": 3.9, "c": 3.5}, "compliances_at_0_K_per_TPa": {"S11 + S12": 3.5, "S13": -1.86, "S33": 5.85}, "mean_linear_expansion_by_temperature_1e-6_per_K": {"100 K": 1.7, "200 K": 5.0, "300 K": 6.8, "400 K": 7.7, "500 K": 8.1, "700 K": 8.6, "1000 K": 8.8, "1300 K": 8.9}, "mean_linear_expansion_from_300_to_1000_K_1e-6_per_K": 8.3, "fully_quasi_harmonic_expansion_at_300_K_1e-6_per_K": 7.0, "mean_gruneisen_parameter_at_300_K": 1.37, "mean_frequency_by_third_of_the_modes_cm-1": {"lowest": 208, "middle": 362, "highest": 552}, "gruneisen_parameter_by_third_of_the_modes": {"lowest": 1.1, "middle": 1.6, "highest": 1.4}, "part_of_mean_expansion_by_third_of_the_modes_1e-6_per_K": {"lowest": 2.2, "middle": 2.8, "highest": 1.8}, "thermal_pressure_at_300_K_MPa_per_K": 3.8, "zero_point_swelling_percent_of_volume": 0.76, "volume_at_300_K_Å3_per_atom": 11.48, "density_at_300_K_g_per_cm3": 4.35, "static_bulk_modulus_GPa": 189, "bulk_modulus_at_0_K_GPa": 184, "bulk_modulus_at_300_K_GPa": 182, "heat_capacity_at_constant_pressure_at_300_K_J_per_K_mol_atoms": 19.1, "specific_heat_at_300_K_J_per_g_K": 0.634, "calculated_wavevectors": [{"at": "q = (1/2, 0, 1/2)", "modes_as_cm-1_and_gruneisen_parameter": [[105, 0.0], [110, 0.2], [117, 0.3], [126, 0.9], [178, 0.68], [178, 1.62], [186, 0.95], [199, 1.3], [199, 0.75], [213, 1.27], [219, 1.0], [223, 1.09], [233, 1.24], [233, 1.38], [248, 1.51], [263, 1.49], [270, 1.65], [282, 1.55], [286, 1.66], [293, 1.86], [302, 1.61], [306, 1.46], [319, 1.79], [327, 2.18], [328, 2.01], [336, 1.5], [337, 1.67], [339, 1.55], [352, 1.54], [358, 1.93], [364, 1.76], [378, 1.8], [381, 1.24], [384, 1.26], [396, 1.4], [398, 1.19], [401, 2.07], [409, 1.47], [411, 1.45], [422, 1.82], [438, 1.75], [443, 1.63], [448, 1.17], [449, 1.56], [471, 1.3], [475, 1.47], [487, 1.51], [506, 1.57], [508, 1.36], [526, 1.52], [553, 1.52], [556, 1.59], [604, 1.33], [607, 1.33], [632, 1.33], [642, 1.3], [644, 1.37], [655, 1.2], [696, 1.28], [702, 1.31]]}]}, "structure": {"cell": {"a": 8.773, "c": 10.228}, "sites": [["Sc", "18f", 0.0421, 0.2673, 0.2057], ["Ga", "3a", 0, 0, 0], ["Ga", "3b", 0, 0, 0.5], ["O", "18f", 0.0253, 0.2077, 0.4006], ["O", "18f", 0.0272, 0.1867, 0.8791]], "relaxed_in": "r²SCAN", "starting_structure": "a calculated one from the Alexandria database"}, "ground_state": {"method": "r²SCAN", "program": "dft", "energy_above_hull_meV_per_atom": 11, "magnetic_order": "none"}, "notes_on_the_results": {"notes": ["As a check, another set that samples the zone more coarsely (one special wavevector, in a supercell of 40 atoms) gives a mean coefficient of 6.8 × 10⁻⁶/K and a mean Grüneisen parameter of 1.38, both at 300 K. Along an axis the two sets' coefficients differ by up to 0.1 × 10⁻⁶/K. Both sets were chosen by the learned potentials PET-OMAD and PET-MAD, which give 7.0 and 7.0 × 10⁻⁶/K for the mean coefficient at 300 K, on structures that the potentials relaxed and DFT didn't.", "In the coarser set of wavevectors, the Grüneisen parameters of the groups of modes differ by up to 0.08, and their mean frequencies by up to 3%.", "Modes with a negative Grüneisen parameter cancel under 1% of what the rest adds to the mean coefficient. In the coarser set that share is 0%.", "In DFT the crystal has no imaginary mode at the wavevectors that were calculated for these numbers, near the volume that zero-point motion gives it. It is stable throughout the zone in the learned potentials PET-OMAD, PET-MAD and PET-OMat, on structures that the potentials relaxed and DFT didn't.", "A separate calculation of its harmonic spectrum, by frozen waves, found no imaginary mode at its own wavevectors.", "The remaining notes are on the crystal's structure and ground state.", "Learned potentials relaxed some other structures of this formula and put them higher, and DFT didn't calculate them, so one may still be lower."]}, "run_times": {"this_property": ["The learned potential PET-OMAD, relaxation, and quasi-harmonic phonons in supercells (20-atom unit cell): 4.9 min on 4 vCPUs (AMD EPYC).", "The learned potential PET-MAD, relaxation, and quasi-harmonic phonons in supercells (20-atom unit cell): 6.8 min on 4 vCPUs (AMD EPYC).", "The learned potential PET-OMat, relaxation, and quasi-harmonic phonons in supercells (20-atom unit cell): 4.9 min on 4 vCPUs (AMD EPYC).", "r²SCAN single point, 28 runs (20 atoms, 108 k-points): 12 to 17 s each on 4 vCPUs (Intel Xeon), summing to 6.9 min.", "r²SCAN single point, 160 runs (40 atoms): from 9 s to 47 s (both of those: 3×3×3 k-mesh) on 16 vCPUs, summing to 43 min.", "Together these used 13 vCPU-hours."]}}